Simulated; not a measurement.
{"formula": "Sr2TeF2", "space_group": "I4/mmm", "property": "point defect", "of": {"defect": "I on Te's site"}, "method": {"name": "r²SCAN supercell at one k-point, searched from several starting structures in PBEsol, relaxed in VASP, given its energies by single points in our DFT code, corrected for its size, and set against HSE06's band edges", "program": "VASP 6.6.1 for the supercells' structures, with our DFT code for their energies, our DFT code for the band edges and the permittivity, and pydefect 0.10.1 for the correction", "known_error": "Twenty donors' levels were 0.15 eV from measured ones on average, but the seven deeper than 0.1 eV were 0.4 off and the worst 1.4; formation energies were 0.5 eV off for Schottky and Frenkel pairs, nearly all in halides, and a like calculation of neutral oxygen vacancies was 0.8 eV off. All those tests but the oxygen vacancies' had VASP's energies for the supercells, and not our DFT code's. The cells weren't relaxed again in our DFT code, which would usually change the energies only slightly."}, "notes": ["Charges from +1 to −1 were calculated, in a supercell of 60 atoms whose images lie 11.8 Å apart. There, at one mean-value k-point, away from Γ, VASP relaxed ten defect structures with PBEsol, and then, with r²SCAN, the best at each charge that the defect held. A relaxation stops, often at its first step in the second functional, once it is predicted to gain under 4 meV more in the first or 8 meV in the second, and that gain is counted. One that runs out of steps may have up to 50 meV left. The size correction (after Kumagai and Oba) uses a static permittivity of 10.7 to 11.8 by axis.", "The remaining notes are on the crystal's structure and ground state.", "The gap in r²SCAN is typically 20 to 30% too narrow, by our tests."], "caution": "Some of these results are doubtful; see the notes after them.", "structure": {"cell": {"a": 4.161, "c": 13.18}, "sites": [["Sr", "4e", 0, 0, 0.3534], ["Te", "2a", 0, 0, 0], ["F", "4d", 0, 0.5, 0.25]], "relaxed_in": "r²SCAN", "starting_structure": "a calculated one, made by putting other elements into a structure from the Materials Project or the Crystallography Open Database and relaxing it with the learned potential PET-OMat"}, "values": {"host_band_gap_eV": 3.12, "stable_charges": [1, 0], "further_charges_may_be_stable": true, "transition_levels": [{"charges": "+1/0", "above_valence_band_eV": 2.97, "below_conduction_band_eV": 0.15, "kind": "shallow donor"}], "formation_energy_with_fermi_level_at_valence_band_top_eV": {"+1": -2.16, "0": 0.81}, "formation_energy_with_fermi_level_in_mid_gap_eV": -0.6, "growth_for_these_energies": {"favours_the_defect": "most", "chemical_potentials_from_elements_at_0_K_eV": {"I": -3.07, "Te": -4.08}, "in_equilibrium_with": ["the phases into which the crystal would decompose, in its place", "elemental Sr", "solid SrF₂ from the Materials Project", "solid SrTe from the Materials Project", "solid SrIF from the Materials Project"]}}, "ground_state": {"method": "r²SCAN", "program": "our DFT code", "energy_above_hull_meV_per_atom": 16, "magnetic_order": "none"}, "notes_on_the_results": {"notes": ["Aligned by the mean electrostatic potential, HSE06's valence-band top lies 0.26 eV below r²SCAN's, and its conduction-band bottom 0.06 eV above r²SCAN's, whose gap is 2.81 eV with the supercell's settings. These values leave out spin–orbit coupling, which narrows the ground state's gap by 0.04 eV. Unless it is said below, a deep level stays put while those edges move, so its depth changes by that edge's shift.", "The formation energies and levels are from single points in our DFT code with r²SCAN, at the same k-point, on the structures that VASP relaxed: the perfect cell's and the defect's at charges of +1, 0 and −1. The elements' energies are our DFT code's too, as the chemical potentials are. The structures, the spins, the orbitals that decide which states count and the band masses are VASP's. So are r²SCAN's own gap and band edges above.", "The level (+1/0) is shallow: no deeper state of its electron was found by a search that began in PBEsol, and a hydrogen-like model with a calculated band mass of 1.5 free-electron masses binds it by roughly 0.15 eV.", "At a charge of +1, it has 8 Sr at 3.60 Å, 8 F at 3.86 Å and 4 Te at 4.07 Å, where Te had 8 Sr at 3.52 Å, 8 F at 3.90 Å and 4 Te at 4.16 Å.", "These energies put the crystal 16 meV per atom above its competing phases of other formulas, which is within the functional's error, so it is taken as level with them, which narrows the chemical potentials' range or fixes them.", "At a charge of −1 the extra electrons spread widely from each of the search's usual starting structures that settled in PBEsol, whose conduction band lies too low. So four distorted starting structures were relaxed again at a k-point where that band lies 0.18 eV higher. None gave a settled structure with those electrons localised in the gap. A DX centre isn't ruled out.", "With the Fermi level at the valence-band top, the formation energy is 4.37 eV at a charge of −1. By these runs that charge is never stable, and in a larger cell the defect may not keep it.", "F₂ and I₂ are taken as no richer than at 1000 K and 1 bar, and all else is at 0 K. With the Fermi level less than 2.16 eV above the valence-band top its energy is below zero, so it would form until it had pushed the Fermi level back.", "Only the nearest neighbours are listed, so longer bonds may be left out. HSE06 often makes so wide a gap too narrow, by a few tenths of an eV or, in the widest, by over 2 eV, so levels may lie further from one edge or both than is given, and one just inside the true gap may be missed. The edges' error also passes into the formation energies of charged states, and of those with a shallow or localised carrier."]}, "run_times": {"this_property": ["Our DFT code, r²SCAN single point (5 atoms, 72 k-points): 5 s on 4 vCPUs (Intel Xeon).", "Our DFT code, HSE06 single point (5 atoms, 72 k-points): 7 s on 16 vCPUs (AMD EPYC).", "Our DFT code, r²SCAN single point with band energies (5 atoms, 147 k-points, bands at 4 k-points): 6 s on 4 vCPUs (Intel Xeon).", "Our DFT code, r²SCAN DFPT Γ-point phonons, permittivity and Born charges with their ground state (5 atoms, 72 k-points, 243-point k-mesh for the density and further k-points of its own for the field's response): 68 s on 4 vCPUs (Intel Xeon).", "pydefect, finite-size charge corrections, 10 runs: 2 s each on 4 vCPUs (AMD EPYC), summing to 20 s.", "Our DFT code, r²SCAN single point, 4 runs (60 atoms, 1 k-point): from 25 s (charged cell) to 92 s (spin-polarised) on 4 vCPUs (Intel Xeon), summing to 2.9 min.", "Its runs, timed or not, include those on the perfect crystal, and any on an element, but not those behind its hull of competing phases."]}}